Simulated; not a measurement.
{"formula": "Fe5Co6Ga", "space_group": "Immm", "property": "relaxed structure and formation energy", "method": {"name": "r²SCAN", "program": "dft", "known_error": "On magnetic metals in our tests, it missed measured formation enthalpies by 0.08 eV per atom and volumes by 2% on average. Its competing phases and elements may have used one too. Put on one zero, their energies agreed within 0.13 meV per atom in nine of ten, but about one magnetic run in fifty ended in another state."}, "notes": ["A learned potential took the relaxation's first steps, and DFT finished it. No distortion of lower symmetry was looked for, except any that an order of spins or orbitals brings, so the crystal may be unstable against one.", "The hull is built from a list of measured and predicted phases of these elements, in the same method. Most of those were relaxed by a learned potential and then loosely by DFT, which in a few left the potential's cell as it was.", "In our tests the cohesive energies of 22 transition metals missed by 0.4 eV per atom on average, and a compound carries its elements' errors in proportion.", "The states at the Fermi level are averaged over about 0.1 eV.", "A label such as Fe1 counts that element's sites, in the structure's order.", "The formation energy is relative to ferromagnetic bcc Fe, ferromagnetic fcc Co (lower in r²SCAN than its usual form) and α-Ga.", "Our list of phases has no other structure of this formula, so none was compared.", "r²SCAN puts the magnetic metals Cr, Fe and Co too low in energy beside many of their compounds, so one that has been made can seem unstable, most of all where that element is among its competing phases. In our tests, the formation energies of CoSb, Co₂P, Zr₂Co, HfCo₂, FeGe, FeSi and Cr₃Si lay about 0.1 to 0.2 eV per atom above measured ones, but those of Pt's alloys with Cr or Fe (CrPt₃, FePt, FePt₃ and Fe₃Pt) lay about as far below.", "r²SCAN can give a metal moments that are too large, or that the real one lacks, and can choose the wrong order."], "structure": {"cell": {"a": 4.017, "b": 5.682, "c": 12.067}, "sites": [["Fe", "2a", 0, 0, 0], ["Fe", "4i", 0, 0, 0.3347], ["Fe", "4j", 0.5, 0, 0.167], ["Co", "4h", 0, 0.257, 0.5], ["Co", "8l", 0, 0.2463, 0.1693], ["Ga", "2d", 0.5, 0, 0.5]], "relaxed_in": "r²SCAN", "before_relaxation": {"source": "a calculated one from the Alexandria database", "space_group": "Immm", "cell": {"a": 4.035, "b": 5.707, "c": 12.099}, "sites": [["Fe", "2a", 0, 0, 0], ["Fe", "4i", 0, 0, 0.3336], ["Fe", "4j", 0.5, 0, 0.1668], ["Co", "4h", 0, 0.2554, 0.5], ["Co", "8l", 0, 0.247, 0.1689], ["Ga", "2d", 0.5, 0, 0.5]]}}, "values": {"formation_energy_eV_per_atom": -0.235, "energy_above_hull_meV_per_atom": 0, "cohesive_energy_eV_per_atom": 4.78, "band_gap_eV": 0.0, "states_at_fermi_level_per_eV_per_atom": 0.18, "unenhanced_sommerfeld_coefficient_mJ_per_K2_per_mol_of_atoms": 0.42, "density_g_per_cm3": 8.47, "volume_Å3_per_atom": 11.48, "magnetic_order": "ferromagnetic", "kind_of_order_is_decided_in_this_method": true, "net_moment_μB_per_formula_unit": 24.87, "dimensions_of_bonding": 3, "is_polar": false, "nearest_neighbours_Å": {"Fe–Co": 2.44, "Co–Ga": 2.48}, "neighbours": {"Fe1": "8 Co (4 at 2.44 and 4 at 2.48 Å), 2 Ga at 2.84 Å and 4 Fe at 2.85 Å", "Fe2": "8 Co (2 at 2.44 and 6 at 2.47 Å), 2 Ga at 2.83 Å and 4 Fe (2 at 2.84 and 2 at 2.85 Å)", "Fe3": "8 Co (4 at 2.44 and 4 at 2.45 Å) and 6 Fe (2 at 2.84 and 4 at 2.85 Å)", "Co1": "6 Fe (4 at 2.44 and 2 at 2.47 Å), 2 Ga at 2.48 Å and 6 Co (1 at 2.76, 4 at 2.87 and 1 at 2.92 Å)", "Co2": "7 Fe at 2.44 to 2.48 Å, 1 Ga at 2.50 Å and 6 Co (3 at 2.80, 2 at 2.87 and 1 at 2.88 Å)", "Ga": "8 Co (4 at 2.48 and 4 at 2.50 Å) and 6 Fe (4 at 2.83 and 2 at 2.84 Å)"}, "lowest_mixture_of_other_formulas": [{"formula": "FeCo", "space_group": "Pm-3m", "share_of_atoms": 0.5, "formation_energy_eV_per_atom": -0.219, "structure_is_from": "the Materials Project"}, {"formula": "Fe2Co3Ga", "space_group": "P-3m1", "share_of_atoms": 0.5, "formation_energy_eV_per_atom": -0.25, "structure_is_from": "Alexandria"}], "energy_above_that_mixture_meV_per_atom": 0}, "notes_on_the_results": {"notes": ["The relaxed crystal is itself among the listed phases, one from Alexandria."]}, "run_times": {"relaxation_and_ground_state": ["The learned potential PET-OMat, first guess at the structure, which DFT may not use (12 atoms): 7 s on 4 vCPUs (Intel Xeon).", "r²SCAN single point, 11 runs: from 13 s (12 atoms, 320 k-points, light settings) to 66 s (12 atoms, 320 k-points, spin-polarised, light settings) on 4 vCPUs, summing to 6.9 min.", "r²SCAN single point, 10 runs (spin-polarised): from 7 s (12 atoms, 320 k-points, light settings) to 67 s (24 atoms, 240 k-points, light settings) on 16 vCPUs, summing to 4.4 min.", "r²SCAN relaxation (12 atoms, 243 k-points, spin-polarised, 5 steps): 22 s on 4 vCPUs (AMD EPYC 9R45).", "r²SCAN relaxation (24 atoms, 140 k-points, spin-polarised, 6 steps): 5 s on one H100 GPU.", "r²SCAN relaxation (24 atoms, 135 k-points, spin-polarised, 7 steps): 89 s on 16 vCPUs (AMD EPYC).", "r²SCAN single point, 8 runs (12 atoms, 320 k-points, spin-polarised, light settings): 1.9 to 3.9 min each on 16 vCPUs, summing to 24 min.", "r²SCAN single point, 2 runs (12 atoms, 320 k-points, spin-polarised, light settings): 28 to 74 s each on one H100 GPU.", "r²SCAN single point, 7 runs (24 atoms, 160 k-points, spin-polarised, light settings): 3.1 to 9.8 min each on 32 vCPUs, summing to 34 min.", "r²SCAN single point, with its SCF unconverged, 5 runs (spin-polarised, light settings): from 6.5 min (12 atoms, 320 k-points) to 17 min (24 atoms, 160 k-points) on 4 vCPUs (Intel Xeon), summing to 53 min.", "r²SCAN single point, with its SCF unconverged, 6 runs (24 atoms, 160 k-points, spin-polarised, light settings): 2.9 to 12 min each on 16 vCPUs, summing to 30 min.", "r²SCAN single point with band energies (12 atoms, 576 k-points, bands at 249 k-points, spin-polarised): 4 s on one H100 GPU.", "Together these used 38 vCPU-hours and 1.8 min of an H100."]}}